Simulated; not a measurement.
{"formula": "Cs2HgSe2", "space_group": "Pbam", "property": "the gap in a hybrid made for molecules, with unscreened exchange at long range", "method": {"name": "a long-range corrected hybrid, starting from the crystal as relaxed in r²SCAN+rVV10", "program": "dft", "settings": {"hybrid": "LC-wPBE"}, "run_in": "LC-ωPBE", "as_run": ["The DFT code calculated the crystal as relaxed in r²SCAN+rVV10, with no atom moved, in LC-ωPBE, which has no exact exchange at short range and 100% at long range, on PBE."], "in_general": "CAM-B3LYP (Yanai et al., 2004) and LC-ωPBE (Vydrov and Scuseria, 2006) lack a crystal's screening. Spin–orbit coupling and zero-point motion are left out. Allowing for those, in our tests CAM-B3LYP's gaps were 1 to 3 eV too wide in semiconductors and main-group oxides, and LC-ωPBE's 4 to 5, reaching 5 and 7 with partly filled d shells. CAM-B3LYP was within about 1 eV in alkali halides and alkaline-earth fluorides. The DFT code gives the levels and the moments. Our own scripts find the band edges, taking levels between the k-mesh's points from a like hybrid of shorter range."}, "notes": ["The DFT code calculated the crystal as relaxed in r²SCAN+rVV10, with no atom moved, in LC-ωPBE, which has no exact exchange at short range and 100% at long range, on PBE."], "values": {"band_gap_by_LC-ωPBE_in_eV": 7.62}, "structure": {"cell": {"a": 8.221, "b": 10.265, "c": 4.734}, "sites": [["Cs", "4g", 0.1057, 0.3314, 0], ["Hg", "2b", 0, 0, 0.5], ["Se", "4h", 0.2282, 0.5933, 0.5]], "relaxed_in": "r²SCAN+rVV10", "starting_structure": "a measured one from the Crystallography Open Database"}, "notes_on_the_results": {"notes": ["Band gap (LC-ωPBE): 7.62 eV, indirect, from a point near k = (0.33, 0, 0) to Γ. At their nearest, the two edges' k-points lie 0.25 Å⁻¹ apart. The least direct gap is 7.65 eV, at Γ. r²SCAN+rVV10's own gap is 2.26 eV, and its least direct gap is 2.29 eV. Here k is in the reciprocal axes of the conventional cell."]}, "run_times": {"this_calculation": ["LC-ωPBE single point (10 atoms, 45 k-points): 2.1 min on 16 vCPUs (Intel Xeon).", "The DFT code, double-range-separated hybrid single point with band energies (10 atoms, 45 k-points, bands at 10 k-points): 5.1 min on 16 vCPUs (Intel Xeon).", "Together these used 1.9 vCPU-hours."]}}